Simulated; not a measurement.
{"property": "core-level binding energies and their shifts (XPS)", "surface": "Mo(110), with half a layer of O in threefold hollows (2×1)", "species": "What this step leaves on the surface.", "step": "Dissociative adsorption, on Mo(110), with half a layer of O in threefold hollows (2×1): WF₆ dissociates at its bond to F", "equation": "WF₆ → WF₅* + F*", "notation": "A star marks what is bound to the surface.", "molecules": ["WF₆, tungsten hexafluoride"], "structure_from": "r²SCAN+rVV10 in our DFT code relaxed it, after a search with a learned potential. In that functional the step's energy is -1.58 eV, where a negative one is downhill. That doesn't show that the step occurs, and the product may have lower forms.", "series": ["Core levels after a step on several surfaces: WF₆ dissociates at its bond to F, changing the surface"], "slab": "The slab was cut from the bulk crystal, with 4 atomic layers. The lowest 2 are held at the bulk's places. Here its cell has 64 Mo, 8 O, W and 6 F in all, on 1.12 nm², which makes 0.89 of the added species per nm². The pattern of O is borrowed from W(110).", "definition": "A binding energy is the energy that takes one electron out of that atom's core shell, with the other electrons relaxed and the nuclei held, as in the main line of an X-ray photoelectron spectrum (XPS). It counts from the Fermi level. For a shift from a gas, the clean face's work function is added. A shift is this line less the other, so that a positive one is a higher binding energy. Its initial-state part is the change in the depth of the shell's Kohn–Sham level without a hole, and its final-state part is the rest, which is negative where the hole is better screened. Satellites, multiplets and vibrations are left out.", "method": "Plane-wave PAW DFT in VASP 6.6.1, in r²SCAN, RPBE and PBEsol, all on that one structure, with a cutoff of 450 eV, real-space projectors, Gaussian smearing of 0.15 eV, a Γ-centred 3×3 mesh, and the Coulomb kernel cut off across the vacuum. The PAW files are Mo_sv, O, W_sv_GW and F. Each energy is the difference of two self-consistent total energies, with and without the hole (ΔSCF). The hole is spherical and has no spin, and the rest of the core is frozen. The runs have no spin. The electron goes to the Fermi level. Our own classical correction, for a charge and its mirror image with the calculated dipole, takes out the repulsion of the hole's periodic images. Charges are Bader's, from critic2, and count the hole's own. They're only a rough guide to a shift, since a hole makes its atom's basin swell, and the border between two atoms of one element moves easily. So a species' gain of Bader electrons overstates what the hole draws from the slab, most of all where its atom is bonded to the surface. A bond here is a distance within about 0.4 Å of the sum of two covalent radii.", "scale": "The calculation gives only differences, so each functional is made to match one measured line of each element, which no shift depends on: W 4f7/2 at 31.4 eV from the Fermi level in tungsten (as given by the X-Ray Data Booklet); F 1s at 694.31 eV in HF gas (as given by Beach, 1985); Mo 3d5/2 at 227.9 eV from the Fermi level in molybdenum (as given by the X-Ray Data Booklet); O 1s at 539.9 eV in H2O gas (as given by Ozaki et al., 2016).", "known_errors": "Our lab check was on faces of metals, clean and with atoms or small molecules. r²SCAN missed 19 measured shifts of the substrate's own top atoms by 0.07 eV on average, or 20% of their mean size (RPBE by 0.06 eV and PBEsol by 0.06 eV), and by 0.1 at most, and had the right sign in 15 of the 15 of 0.2 eV or more. It missed 34 binding energies by 0.20 eV on average, or 0.05% (RPBE by 0.26 eV and PBEsol by 0.27 eV), and by 0.7 at most. In a change of those from one species or surface to another it missed by 0.29 eV, or 23% of the changes' mean size. That met our own marks. It had no case like this one, with such a species on this sort of substrate, so these values' errors may be larger. A transition metal's own line in a compound is less sure: r²SCAN missed 6 measured shifts of Ti, Cr, Fe and Co between gases by 0.45 eV on average, or 18% (HSE06 by 0.30 eV). The scale of W is set in a metallic crystal, and carries over to other materials less well. On such scales r²SCAN's binding energies of gases were off from measurements by -0.1 to +0.1 eV for Sn, -1.2 to -0.3 eV for Ti, -1.1 to -0.3 eV for Cr, +0.3 to +0.4 eV for Fe and +0.2 to +0.9 eV for Co (at most 0.3%), and no other element was tested. A distance between such a line and another element's has that error too, and shifts between like compounds should be surer. On the molecules by which we chose the PAW files, r²SCAN's shifts differed on average from those of all-electron PySCF, whose whole core relaxes, by 0.07 eV for W (1%; 4 molecules; 0.03 eV in the final-state part alone), 0.03 eV for F (3%; 8 molecules; 0.01 eV in the final-state part alone), 0.17 eV for Mo (3%; 4 molecules; 0.04 eV in the final-state part alone) and 0.03 eV for O (2%; 8 molecules; 0.05 eV in the final-state part alone). In tests on Al, Cu or Ru, a line moved by 0.02 eV on average and 0.07 at most with the holes twice as far apart, at the same coverage (6 holes, in PBEsol); by 0.01 eV on average and 0.02 at most with a finer k-mesh (6 holes, in PBEsol); by 0.04 eV on average and 0.14 at most with a cutoff of 600 eV and exact projectors (6 holes, in r²SCAN). At the top of a tall species the holes' distance moved one by 0.11 eV. No thicker slab of a metal was tested. No shift of a surface species from a free molecule was checked against measurements, and such a one also has the error of the face's vacuum level. The lines are for this coverage, and include the field of the species in the other cells. In three PBEsol tests outside metals, a quarter of the coverage moved a line by 0.14 to 0.37 eV, or 14 to 27% of the species' change to the vacuum level. A line also depends on its structure: bonds 0.02 Å shorter moved one molecule's Hf 4f by 0.22 eV.", "doubts_on_the_structure": ["Each line's atom is described by its bonds in the structure that was used."], "substrate": {"about": "Its own lines are of a hole in a supercell of 64 atoms of the bulk crystal, at the slab's calculated lattice. The scales' crystals have lattices of their own, so even a pure metal's line can differ a little from the one that sets its scale.", "binding_energy_eV": {"Mo 3d5/2": {"r²SCAN": 227.9, "RPBE": 227.9, "PBEsol": 227.9}}, "clean_face's_work_function_eV": {"r²SCAN": 5.09, "RPBE": 4.9, "PBEsol": 5.16}, "work_function_with_the_species_in_r²SCAN_eV": 6.04}, "lines": [{"line": "W 4f7/2", "atom": "W1", "which_is": "W in F5W, bonded to 5 F, and to 2 O of the surface", "atoms_like_it_with_itself": 1, "bond_lengths_ang": {"F": [1.85, 1.85, 1.88, 2.05, 2.16], "surface O": [2.02, 2.05]}, "height_over_the_clean_face's_outermost_heavy_atom_ang": 1.4, "binding_energy_eV": {"r²SCAN": 34.3, "RPBE": 34.15, "PBEsol": 34.11}, "shifts": [{"from": "free WF6's W bonded to 6 F", "eV": {"r²SCAN": -6.48, "RPBE": -6.12, "PBEsol": -5.91}, "initial-state_part_in_r²SCAN_eV": -2.06, "final-state_part_in_r²SCAN_eV": -4.42}], "in_r²SCAN": {"bader_charge_without_and_with_the_hole_e": [2.93, 2.56], "species'_gain_of_bader_electrons_with_the_hole": 1.2, "correction_for_the_hole's_images_already_included_eV": 0.0}}, {"line": "F 1s", "atom": "F2", "which_is": "F, bonded to 3 Mo of the surface", "atoms_like_it_with_itself": 1, "bond_lengths_ang": {"surface Mo": [2.11, 2.29, 2.29]}, "height_over_the_clean_face's_outermost_heavy_atom_ang": 0.3, "binding_energy_eV": {"r²SCAN": 684.35, "RPBE": 684.33, "PBEsol": 684.46}, "shifts": [{"from": "free WF6's F bonded to W", "eV": {"r²SCAN": -3.95, "RPBE": -3.91, "PBEsol": -3.72}, "initial-state_part_in_r²SCAN_eV": -0.79, "final-state_part_in_r²SCAN_eV": -3.16}], "in_r²SCAN": {"bader_charge_without_and_with_the_hole_e": [-0.7, -0.06], "species'_gain_of_bader_electrons_with_the_hole": 0.39, "correction_for_the_hole's_images_already_included_eV": 0.0}}, {"line": "F 1s", "atom": "F3", "which_is": "F in F5W, bonded to W, and to Mo of the surface", "atoms_like_it_with_itself": 2, "bond_lengths_ang": {"W": [2.16], "surface Mo": [2.13]}, "height_over_the_clean_face's_outermost_heavy_atom_ang": 0.8, "binding_energy_eV": {"r²SCAN": 684.36, "RPBE": 684.32, "PBEsol": 684.46}, "shifts": [{"from": "free WF6's F bonded to W", "eV": {"r²SCAN": -3.94, "RPBE": -3.91, "PBEsol": -3.73}, "initial-state_part_in_r²SCAN_eV": -0.97, "final-state_part_in_r²SCAN_eV": -2.97}], "in_r²SCAN": {"bader_charge_without_and_with_the_hole_e": [-0.71, -0.06], "species'_gain_of_bader_electrons_with_the_hole": 0.55, "correction_for_the_hole's_images_already_included_eV": -0.01}}, {"line": "F 1s", "atom": "F4", "which_is": "F in F5W, bonded to W", "atoms_like_it_with_itself": 3, "bond_lengths_ang": {"W": [1.85]}, "height_over_the_clean_face's_outermost_heavy_atom_ang": 2.7, "binding_energy_eV": {"r²SCAN": 684.06, "RPBE": 684.16, "PBEsol": 684.21}, "shifts": [{"from": "free WF6's F bonded to W", "eV": {"r²SCAN": -4.23, "RPBE": -4.08, "PBEsol": -3.97}, "initial-state_part_in_r²SCAN_eV": -1.62, "final-state_part_in_r²SCAN_eV": -2.61}], "in_r²SCAN": {"bader_charge_without_and_with_the_hole_e": [-0.57, 0.04], "species'_gain_of_bader_electrons_with_the_hole": 0.79, "range_of_the_like_atoms'_initial-state_shifts_from_this_one_eV": [-0.19, 0.12], "correction_for_the_hole's_images_already_included_eV": -0.07}}, {"line": "Mo 3d5/2", "atom": "Mo5", "which_is": "surface Mo bonded to O and 10 Mo, and to F of the species", "atoms_like_it_with_itself": 4, "bond_lengths_ang": {"O": [2.06], "Mo": "2.54 to 3.24", "species F": [2.29]}, "height_over_the_clean_face's_outermost_heavy_atom_ang": -1.1, "binding_energy_eV": {"r²SCAN": 228.1, "RPBE": 228.06, "PBEsol": 228.06}, "shifts": [{"from": "the substrate's own line", "eV": {"r²SCAN": 0.21, "RPBE": 0.16, "PBEsol": 0.17}, "initial-state_part_in_r²SCAN_eV": 0.34, "final-state_part_in_r²SCAN_eV": -0.13}], "in_r²SCAN": {"bader_charge_without_and_with_the_hole_e": [0.53, 0.1], "range_of_the_like_atoms'_initial-state_shifts_from_this_one_eV": [-0.19, 0.14], "correction_for_the_hole's_images_already_included_eV": 0.0}}, {"line": "O 1s", "atom": "O6", "which_is": "surface O bonded to 3 Mo, and to W of the species", "atoms_like_it_with_itself": 2, "bond_lengths_ang": {"Mo": [2.1, 2.12, 2.14], "species W": [2.05]}, "height_over_the_clean_face's_outermost_heavy_atom_ang": 0.1, "binding_energy_eV": {"r²SCAN": 530.97, "RPBE": 531.02, "PBEsol": 531.27}, "in_r²SCAN": {"bader_charge_without_and_with_the_hole_e": [-1.17, -0.79], "range_of_the_like_atoms'_initial-state_shifts_from_this_one_eV": [0.0, 0.07], "correction_for_the_hole's_images_already_included_eV": 0.0}}, {"line": "Mo 3d5/2", "atom": "Mo7", "which_is": "surface Mo bonded to 2 O and 10 Mo, and to F of the species", "atoms_like_it_with_itself": 1, "bond_lengths_ang": {"O": [2.03, 2.05], "Mo": "2.67 to 3.19", "species F": [2.29]}, "height_over_the_clean_face's_outermost_heavy_atom_ang": -1.1, "binding_energy_eV": {"r²SCAN": 228.38, "RPBE": 228.33, "PBEsol": 228.33}, "shifts": [{"from": "the substrate's own line", "eV": {"r²SCAN": 0.49, "RPBE": 0.43, "PBEsol": 0.43}, "initial-state_part_in_r²SCAN_eV": 0.61, "final-state_part_in_r²SCAN_eV": -0.12}], "in_r²SCAN": {"bader_charge_without_and_with_the_hole_e": [0.78, 0.32], "correction_for_the_hole's_images_already_included_eV": 0.0}}], "agreement_of_the_functionals": {"shifts_whose_sign_they_agree_on": 6, "shifts_whose_sign_they_disagree_on": 0, "their_mean_span": "0.23 eV, or 7% of the shifts' mean size"}, "clean_face's_top_atoms'_binding_energies_in_r²SCAN_eV": ["O bonded to 3 Mo, 0.0 Å deep: 530.12", "Mo bonded to 2 O and 10 Mo, 1.1 Å deep: 228.29", "Mo bonded to O and 10 Mo, 1.2 Å deep: 228.05", "Mo bonded to 14 Mo, 3.4 Å deep: 228.01"], "structure": {"about": "In Å, with z along the outward normal. The atoms with lines are numbered, and the rest of the species and the slab's nearest atoms follow.", "cell_ang": [[10.891, 0.0, 0.0], [-3.63, 10.268, 0.0], [0.0, 0.0, 21.0]], "atoms": ["W1 0.00 0.00 0.00", "F2 -3.23 4.09 -1.13", "F3 -1.15 -1.72 -0.62", "F4 -0.45 1.28 1.26", "Mo5 -3.05 5.84 -2.58", "O6 1.15 -1.06 -1.33", "Mo7 -4.71 3.12 -2.58", "F 1.75 0.44 0.51", "F 0.07 -1.27 1.34", "F -1.89 0.64 -0.50", "O 0.37 1.48 -1.32", "O -6.12 4.07 -1.46", "O -5.20 1.48 -1.44", "O -1.54 6.64 -1.43", "Mo 2.58 -2.01 -2.54", "Mo -2.04 3.17 -2.61", "Mo -0.30 -2.04 -2.54", "Mo 1.72 0.56 -2.60", "Mo -1.21 0.67 -2.58", "Mo -5.66 5.69 -2.59", "O -0.61 4.05 -1.45", "Mo -2.91 -2.03 -2.57", "Mo -2.00 7.03 -4.76", "Mo -5.61 1.86 -4.79", "Mo -3.80 4.44 -4.81", "Mo -3.81 0.54 -2.59", "Mo -7.53 3.24 -2.64", "Mo -0.16 5.68 -2.56", "Mo -4.72 7.00 -4.82", "Mo -6.62 0.68 -2.63", "O -7.07 6.61 -1.45", "Mo -6.53 4.44 -4.78", "O -4.32 -1.09 -1.46", "Mo -2.90 1.87 -4.82"]}, "run_times": ["the ground state of a slab in VASP, in PBEsol and then RPBE and then r²SCAN (79 atoms): 4,528 s on 16 vCPUs (Intel Xeon).", "a core hole of a slab in VASP, in PBEsol and then RPBE and then r²SCAN, 7 runs (79 atoms): 2,439 to 6,010 s each on 16 vCPUs (AMD EPYC, Intel Xeon)."]}